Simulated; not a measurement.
{"formula": "Na2Cd2F7", "space_group": "Cmmm", "property": "magnetic ground state among collinear orders", "method": {"name": "r²SCAN", "program": "dft", "known_error": "On oxides and halides that come out as metals without a U in our tests, it told rightly whether a magnet has a net moment or is an antiferromagnet in 25 of 44, and gave moments to 32 of 38 that have no magnetic order. Its competing phases and elements may have used any of our builds. Put on one zero, their energies agreed within 0.13 meV per atom in nine of ten, but about one magnetic run in fifty ended in another state."}, "notes": ["The moments are spins alone, and a site's is that within a sphere whose radius is about 0.4 of its atom's shortest bond.", "A label such as F1 counts that element's sites, in the structure's order.", "r²SCAN can give a metal moments that are too large, or that the real one lacks, and can choose the wrong order."], "caution": "Some of these results are doubtful; see the notes after them.", "structure": {"cell": {"a": 7.189, "b": 7.913, "c": 5.517}, "sites": [["Na", "4g", 0.2347, 0, 0], ["Cd", "4j", 0, 0.2268, 0.5], ["F", "2c", 0.5, 0, 0.5], ["F", "4k", 0, 0, 0.2601], ["F", "8m", 0.25, 0.25, 0.2515]], "relaxed_in": "r²SCAN", "starting_structure": "a calculated one from the Alexandria database"}, "values": {"magnetic_order": "ferromagnetic", "kind_of_order_is_decided_in_this_method": false, "net_moment_μB_per_formula_unit": 1.0, "magnetisation_T": 0.074, "site_moments_μB": {"Cd": 0.08, "F1": 0.12, "F2": 0.11, "F3": 0.14}, "spin_polarisation_at_fermi_level_percent": -100, "whole_band_gap_of_the_insulating_spin_eV": 5.14, "list_of_orders": [{"order": "parallel spins", "energy_meV_per_magnetic_atom": 0}, {"order": "no moments", "energy_meV_per_magnetic_atom": 35}]}, "ground_state": {"method": "r²SCAN", "program": "dft", "energy_above_hull_meV_per_atom": 81}, "notes_on_the_results": {"notes": ["A rougher run with slight opposed spins ended close enough in energy to parallel spins that those may not be the lowest, so the kind of order isn't decided.", "By their coarse meshes of k-points, the list's energies can be several meV off.", "The polarisation is averaged over about 0.1 eV, and is negative since it favours the minority spin.", "The pairs that F bridges at over 140° are Cd–F–Cd at 4.32 Å (180°).", "This is the lowest state found from seven collinear starts. The list's distances and energies, per Cd, are from rougher runs with fewer k-points, on the structure relaxed from parallel spins. With the two compared states relaxed and with the full k-points, the best other state lies 34 meV per Cd higher. One rougher run, whose opposed spins are slight within the atomic spheres, ended 7.2 meV per Cd above parallel spins, and isn't counted among the other states. So parallel spins may lead by less or not at all.", "It is a half-metal, with its gap in the majority spin. The crystal's carriers and moments are those of holes in its anions' p bands. A functional without exact exchange spreads such holes too far, and so can a hybrid on the same symmetric structure. A real crystal would probably trap them, on single anions or in bonds between two, and not be a magnetic metal."]}}